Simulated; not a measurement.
{"material": "amorphous Ge₃₄Si₃₁Se₃₅", "nominal_atomic_percent": {"Ge": 34.0, "Se": 35.0, "Si": 31.0}, "how_its_cells_were_made": "A learned potential (a NEP) cooled 6 melts of about 100 atoms (starting temperature 1200 K) at 0.7 K/ps, under 0.3 GPa, and another, PET-MAD, annealed them. VASP, in r²SCAN+rVV10 without spin, then relaxed each glass's atoms and volume at 0 K. The melts were cooled under a load, which was chosen to bring six trial glasses near their measured densities. So fast a quench leaves more disorder than a real glass has, and the composition may really crystallise or unmix.", "cell": "Number 1 of 6. One cell's values scatter about the glass's.", "atoms_in_the_cell": {"Ge": 34, "Se": 35, "Si": 31}, "structure": {"method": "A learned potential's quench, last relaxed in r²SCAN+rVV10 by our DFT code.", "cubic_cell_side_angstrom": 13.61, "positions_angstrom": {"Ge": [[7.21, 8.62, 11.2], [10.91, 6.76, 1.26], [5.49, 6.23, 0.58], [7.05, 10.36, 0.93], [3.8, 8.83, 2.39], [1.34, 11.58, 4.82], [7.63, 0.51, 2.0], [9.38, 9.76, 0.53], [9.82, 8.71, 2.71], [0.95, 10.56, 7.01], [12.83, 11.04, 3.58], [11.98, 0.78, 1.93], [3.58, 10.62, 4.09], [5.04, 5.33, 10.36], [4.19, 11.03, 11.42], [0.17, 5.84, 5.59], [6.16, 8.24, 1.86], [9.73, 0.31, 0.83], [12.0, 7.55, 5.68], [13.32, 2.17, 3.63], [7.92, 7.26, 3.39], [8.26, 4.86, 2.43], [7.3, 1.33, 5.5], [9.15, 10.79, 4.05], [7.31, 11.86, 2.87], [7.89, 7.64, 5.82], [1.98, 9.69, 0.81], [3.72, 8.63, 11.15], [5.04, 6.84, 8.44], [7.75, 5.38, 0.08], [7.37, 2.65, 3.32], [5.46, 7.14, 11.97], [0.01, 4.82, 3.24], [6.57, 10.8, 12.16]], "Se": [[9.51, 10.85, 7.9], [9.16, 1.32, 8.56], [11.7, 3.54, 10.08], [2.15, 7.73, 12.73], [6.46, 3.26, 6.86], [5.12, 0.71, 4.49], [5.74, 0.12, 0.54], [12.95, 1.25, 5.84], [13.39, 5.68, 12.52], [1.7, 7.7, 5.2], [13.02, 2.12, 0.16], [10.14, 4.29, 6.47], [10.22, 7.13, 8.85], [11.01, 12.22, 4.58], [2.26, 5.14, 2.36], [5.41, 1.57, 10.16], [6.61, 8.66, 8.88], [8.14, 12.52, 11.37], [11.67, 13.56, 10.66], [2.89, 1.0, 6.98], [0.22, 12.3, 8.49], [1.73, 0.95, 10.71], [0.38, 5.19, 7.93], [10.74, 4.38, 2.15], [5.99, 12.4, 8.26], [13.1, 9.65, 11.8], [12.81, 12.02, 1.22], [8.26, 4.67, 9.73], [1.95, 1.3, 3.37], [3.42, 2.98, 13.2], [2.86, 4.41, 10.0], [5.19, 3.31, 2.48], [4.81, 5.71, 4.69], [13.12, 7.61, 1.83], [2.72, 11.67, 13.18]], "Si": [[0.28, 7.55, 11.29], [3.1, 6.84, 3.61], [10.28, 1.78, 10.55], [6.19, 11.05, 6.4], [11.09, 3.29, 0.01], [10.37, 11.92, 11.57], [8.29, 10.01, 6.14], [11.38, 4.83, 11.94], [11.0, 9.27, 8.61], [3.11, 9.96, 7.83], [6.51, 3.52, 10.74], [12.99, 8.8, 7.51], [4.51, 9.48, 6.04], [12.07, 8.73, 3.54], [5.49, 12.09, 4.42], [9.46, 8.53, 12.04], [3.44, 2.44, 10.97], [7.33, 3.2, 12.88], [5.45, 2.36, 0.43], [2.95, 7.97, 8.98], [9.92, 6.59, 6.62], [10.62, 11.79, 0.28], [9.34, 1.96, 12.74], [9.76, 6.34, 12.72], [5.51, 7.31, 6.15], [0.67, 7.27, 8.88], [8.47, 3.41, 7.85], [1.37, 0.34, 5.36], [2.22, 13.38, 8.79], [3.93, 11.77, 9.09], [11.02, 9.8, 10.85]]}}, "density": {"method": "The volume that VASP's r²SCAN+rVV10 gave after the learned potential's quench.", "known_error": "It was about 4% under the measured density in 32 chalcogenide glasses and films.", "g_per_cm3": 4.02}, "thermal_conductivity": {"method": "Calculated by the harmonic theory of Allen and Feldman, in r²SCAN+rVV10 without spin, by our plane-wave PAW DFT code. That relaxed the cell's atoms again at its volume, to 0.003 eV/Å, and found its force constants by perturbation theory, at 300 eV and Γ. They were interpolated to 4×4×4 wavevectors. The long-ranged forces of the Born charges are left out in this cell, where the filled and empty levels at that k-point, which may be a defect's, lie within 0.5 eV, and the levels there are smeared by 0.05 eV. A mode's diffusivity sums its couplings to the others by the heat flux, and we gave that sum's delta function a Gaussian's standard deviation of 0.6 meV, which is four spacings of the lower half of the modes. The modes have Bose–Einstein statistics, and the structure is frozen at every temperature. Anharmonicity, the long free paths of sound waves, any electrons' heat and a film's interfaces are left out.", "known_error": "It usually reads low, and it failed its check on changes. For about 35 chalcogenide glasses and films at room temperature, it gave a median of about 0.75 of the measured value, and 0.6 to 1.15 for eight in ten. Most bulk selenides read about 0.7, as did Ge₂Sb₂Te₅, the best-measured film, while one laboratory's films and two Te-rich glasses mostly read high. It followed the changes among bulk Ge–Ga–Se glasses, but among like tellurides it did worse than assuming none. Other temperatures are unchecked, and many such glasses soften or crystallise below 600 K.", "at_300_k_w_per_m_k": 0.224, "along_x_y_and_z_at_300_k_w_per_m_k": [0.216, 0.223, 0.232], "by_temperature_w_per_m_k": {"100 K": 0.186, "150 K": 0.206, "200 K": 0.216, "250 K": 0.221, "300 K": 0.224, "400 K": 0.227, "500 K": 0.229, "600 K": 0.229}}, "run_times": ["r²SCAN+rVV10 relaxation, perturbation theory and Allen–Feldman sums in our DFT code (100 atoms): 578 s on 16 vCPUs (AMD EPYC)."]}